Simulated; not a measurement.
{"formula": "Tb4N2Te3", "space_group": "Pnna", "property": "refractive index and optical absorption", "method": {"name": "r²SCAN+rVV10 by independent particles, moved to HSE06's gap, without excitons, local fields, phonons or spin–orbit coupling", "program": "our DFT code", "known_error": "We have no test with 4f electrons held in the core, and in our tests on 54 other crystals with direct gaps over 1.2 eV, it missed the refractive index measured below the gap by 3% on average."}, "notes": ["If p, d or f levels of Te form a band edge, spin–orbit coupling mixes them, which can brighten a weak or forbidden transition, though not one that parity forbids, and can shrink the spread between polarisations. The 4f electrons of Tb are held in the core, so every transition from or to them is missing, and the real crystal can absorb light below these onsets.", "The onsets share the error of HSE06's gap. In our tests on six semiconductors with 4f electrons in the core, HSE06's gap was narrower than the measured one, mostly an edge of absorption, by 0.35 eV on average and by up to 0.6.", "Coordinates of k are in the reciprocal axes of the conventional cell.", "The remaining notes are on the crystal's structure and ground state.", "Tb is calculated as trivalent, with its 4f electrons held in the core, so their moment and levels are left out. Its PAW file is pslibrary's, regenerated with an added f projector that was set by agreement with VASP.", "The gap in r²SCAN+rVV10 is typically 20 to 30% too narrow, by our tests.", "With spin–orbit coupling a gap in r²SCAN+rVV10 is usually too narrow, so it needn't be nearer the real one than the gap without.", "The ground state's values with spin–orbit coupling are our DFT code's without it, plus the changes that VASP finds in r²SCAN, since our DFT code can't add it with our PAW files that hold 4f electrons in the core."], "caution": "Some of these results are doubtful; see the notes after them.", "values": {"refractive_index_at_long_wavelengths": 2.76, "electronic_permittivity": 7.63, "refractive_index_at_589_nm": 3.08, "refractive_index_at_589_nm_by_polarisation": {"along a": 2.89, "along b": 3.18, "along c": 3.15}, "birefringence_at_long_wavelengths": 0.178, "birefringence_at_589_nm": 0.296, "abbe_number": null, "onset_of_direct_absorption_at_1_per_μm_eV": 2.49, "onset_above_band_gap_eV": 0.36, "onset_of_direct_absorption_at_10_per_μm_eV": 2.9, "direct_absorption_at_589_nm_per_μm": 0, "efficiency_of_an_ideal_solar_cell_0.5_μm_thick_by_direct_absorption_percent": 12.3}, "structure": {"cell": {"a": 7.281, "b": 11.633, "c": 10.983}, "sites": [["Tb", "8e", 0.0236, 0.0908, 0.1771], ["Tb", "8e", 0.1646, 0.6536, 0.1165], ["N", "4c", 0.25, 0, 0.275], ["N", "4d", 0.156, 0.25, 0.25], ["Te", "4c", 0.25, 0, 0.6098], ["Te", "8e", 0.1307, 0.1621, 0.918]], "relaxed_in": "r²SCAN+rVV10", "starting_structure": "a calculated one from the Materials Project"}, "ground_state": {"method": "r²SCAN+rVV10", "program": "our DFT code", "energy_above_hull_meV_per_atom": 0, "magnetic_order_without_4f_moments": "none"}, "notes_on_the_results": {"notes": ["Every transition is moved up by 0.38 eV, which makes the least direct gap 2.26 eV, as in HSE06. The band gap in HSE06 is 2.13 eV, and without phonons nothing is absorbed between the two.", "The transition across r²SCAN+rVV10's least direct gap, at a point near k = (0.18, 0, 0), is weak: its Kane energy 2|p|²/m is 0.14 eV, as a mean over polarisations (0.00 along a, 0.00 along b and 0.41 along c). The first transition at that point whose mean Kane energy is 1 eV or more lies 0.30 eV higher.", "Some polarisation reaches 1 per μm at 2.33 eV, and at 2.61 eV all of them do, a spread of 0.28 eV. By axis, it is first reached at 2.61 eV along a, 2.50 eV along b and 2.33 eV along c.", "Up to 9 eV, the mean ε₂, smoothed by 0.1 eV, has a peak of 11 at 4.4 eV.", "The mean index rises by 0.4235 from 656 to 486 nm, for an Abbe number of 4.9, which doesn't count, since the crystal absorbs at or near those wavelengths.", "Sunlight (AM1.5G) offers 11.8 mA/cm² above the band gap of 2.13 eV, of which a film 500 nm thick on a mirror, with no reflection at its front, absorbs 7.4 by direct transitions. With only the radiative loss of a perfect absorber with that gap, a film's efficiency would be 12.3%.", "Spin–orbit coupling, which is left out, narrows the least direct gap by an estimated 0.09 eV, and may move the onsets by as much.", "The remaining notes are on the crystal's structure and ground state.", "The ground state's band edges weren't searched for again with spin–orbit coupling, so its gap with that may be too wide."]}, "run_times": {"this_property": ["Our DFT code, HSE06 single point with band energies (36 atoms, 8 k-points, bands at 6 k-points): 9.5 min on 32 vCPUs (AMD EPYC).", "Our DFT code, r²SCAN+rVV10 single point with independent-particle optics (36 atoms, 24 k-points, 451 bands, k·p interpolation between the k-points): 77 s on 16 vCPUs (AMD EPYC).", "Our DFT code, r²SCAN+rVV10 single point with independent-particle optics (36 atoms, 24 k-points, 1 k-point for the optics, 143 empty bands): 55 s on 16 vCPUs (AMD EPYC).", "Together these used 5.7 vCPU-hours."]}}